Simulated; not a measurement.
{"material": "Hf₂Ni on O-terminated diamond(001)", "family": "contacts to diamond", "design": {"semiconductor": "diamond", "face": "(001)", "contact": "Hf2Ni", "termination": "O"}, "name": "Hf₂Ni on O-terminated diamond(001)", "semiconductor": "diamond", "semiconductor_face": "(001)", "contact": "Hf2Ni", "contact_structure": "relaxed from COD 1524523", "contact_space_group": "I4/mcm", "spin": "none, so any magnetic order is left out", "terminating_element": "O", "segregated_element": null, "method": "Periodic cells of alternating semiconductor and contact, each with two interfaces and its own orientation of the contact, which takes the strain. The learned potential PET-MAD chose each cell's endings and arrangement. Our DFT code then relaxed all but the semiconductor's middle in r²SCAN (PAW, 480 eV). A barrier joins r²SCAN's Fermi level to the bulk's HSE06 band edges through the electrostatic potential in that middle, with spin–orbit coupling in the valence edge. It and the interface energy are means of the cell's two interfaces. The interface energy is against the bulk semiconductor and the strained contact, whose strain energy is the learned potential's, at the chemical potentials given, which are in the middle of any range that is left free, and against the pure element for any added atoms. That with no reservoir has each cell at the potentials that favour it least, of those that the two crystals allow. A relaxation has settled once its forces are under 0.12 eV/Å and the next step promises under 0.03 eV, or once they are under 0.35 eV/Å and two steps have gained under 0.03 eV.", "check_against_measurements": {"summary": "This method failed its comparison with measurements on such contacts. Against published hole barriers of 38 contacts on bare or terminated diamond, it was 0.62 eV off (root mean square), and 0.31 eV too high on average. The difference between two contacts or terminations was 0.66 eV off, which ties with the 0.67 eV of predicting none. Compounds and interface energies are unchecked. That comparison came before terminated faces were made to keep their order, and a rerun of most of those cases was no better. The calculated gap is 5.30 eV, against a measured 5.47 (as quoted by Baumann and Nemanich, Journal of Applied Physics 83, 2072, 1998). So these values are this method's, and aren't known to be a real contact's.", "properties": {}}, "notes": ["with one cell, the barrier is that of the arrangement found, and another search could give a different one", "the interface energy includes the added atoms' binding, against their own gas or crystal, so it can be negative", "every interface is clean and at 0 K; the search lets the outer 3 to 4 Å of each crystal mix, which for a reactive metal can take up most or all of the contact, as that may be only 11 Å thick", "the search is short and can miss the lowest arrangement, and the barriers have no image lowering or band bending", "the k-mesh is shifted to leave out the zone's centre, so states at a band's very edge aren't sampled; a negative barrier means that the Fermi level lies in the band, and its size is rough", "VASP supplied the band edges' small steps from the k-mesh to the true extrema, and the spin–orbit shift", "each face has one terminating atom for each of its outer atoms, and the search favoured arrangements that keep that layer on it under the contact"], "electron_barrier_eV": 2.77, "hole_barrier_eV": 2.53, "hse06_band_gap_eV": 5.3, "interface_energy_J_per_m2": -5.86, "interface_energy_with_no_reservoir_J_per_m2": -5.86, "values_are": "means over the cells", "cells_without_a_result": 0, "barrier_standard_error_eV": 0.52, "barrier_standard_error_is": "from the 0.52 eV by which such a contact's cells usually scatter", "chemical_potentials_against_the_elements_eV": {"C": 0.0, "Hf": -0.24, "Ni": -0.48}, "cells": [{"contact_face": "(101)", "contact_strains_percent": [-0.2, -3.4], "area_angstrom2": 50.7, "formula": "C136Hf24Ni12O16", "electron_barrier_eV": 2.77, "hole_barrier_eV": 2.53, "interface_energy_J_per_m2": -5.86, "rough_electron_barriers_at_the_semiconductors_upper_and_lower_faces_from_the_field_in_its_middle_eV": [2.71, 2.82], "k_mesh": [6, 4, 1], "largest_force_eV_per_angstrom": 0.198, "relaxation_settled": true, "thickest_mixed_layer_angstrom": 0.0, "contact_atoms": 36, "contact_atoms_over_3.6_angstrom_from_the_semiconductors": 28, "structure_from_the_learned_potential": {"lattice_angstrom": [[-5.035, 0.0, 0.0], [-2.518, -10.071, 0.0], [-1.967, 3.154, 30.803]], "species": ["Hf", "Hf", "Ni", "Hf", "Ni", "Hf", "Ni", "Ni", "Hf", "Hf", "Hf", "Hf", "O", "O", "O", "O", "O", "O", "O", "O", "C", "C", "C", "C", "C", "C", "C", "C", "C", "C", "C", "C", "C", "C", "C", "C", "C", "C", "C", "C", "C", "C", "C", "C", "C", "C", "C", "C", "C", "C", "C", "C", "C", "C", "C", "C", "C", "C", "C", "C", "C", "C", "C", "C", "C", "C", "C", "C", "C", "C", "C", "C", "C", "C", "C", "C", "C", "C", "C", "C", "C", "C", "C", "C", "C", "C", "C", "C", "C", "C", "C", "C", "C", "C", "C", "C", "C", "C", "C", "C", "C", "C", "C", "C", "C", "C", "C", "C", "C", "C", "C", "C", "C", "C", "C", "C", "C", "C", "C", "C", "C", "C", "C", "C", "C", "C", "C", "C", "C", "C", "C", "C", "C", "C", "C", "C", "C", "C", "C", "C", "C", "C", "C", "C", "C", "C", "C", "C", "C", "C", "C", "C", "C", "C", "C", "C", "O", "O", "O", "O", "O", "O", "O", "O", "Hf", "Hf", "Hf", "Hf", "Ni", "Ni", "Hf", "Hf", "Ni", "Ni", "Hf", "Hf", "Hf", "Hf", "Ni", "Ni", "Hf", "Hf", "Hf", "Hf", "Ni", "Ni", "Hf", "Hf"], "cartesian_positions_angstrom": [[-1.284, -2.787, -12.64], [-2.443, -7.696, -12.426], [-4.926, -0.3, -12.362], [-5.049, -9.715, -12.192], [-6.342, -5.253, -11.875], [-3.832, -4.777, -11.729], [-4.816, -7.24, -11.463], [-1.246, -1.256, -10.783], [-3.765, -1.161, -9.599], [-3.814, -8.84, -9.575], [-1.278, -3.489, -9.429], [-6.283, -6.486, -9.438], [-2.498, -5.002, -8.456], [-5.089, -5.023, -8.447], [-2.594, -7.592, -8.378], [-5.03, -10.054, -8.358], [-7.564, -10.055, -8.385], [-4.956, -2.463, -8.356], [-2.603, -2.449, -8.34], [-4.994, -7.592, -8.334], [-2.963, -5.026, -7.13], [-4.613, -5.034, -7.126], [-2.092, -0.022, -7.045], [-0.408, -0.022, -7.063], [-2.962, -7.568, -7.036], [-4.59, -7.564, -7.012], [-2.958, -2.494, -7.016], [-4.602, -2.5, -7.024], [-2.6, -6.281, -6.279], [-2.603, -3.78, -6.26], [-4.96, -6.291, -6.254], [-4.963, -3.789, -6.255], [-4.948, -8.828, -6.215], [-2.595, -8.821, -6.231], [-2.519, -1.252, -6.21], [-5.031, -1.253, -6.226], [-6.299, -6.288, -5.435], [-1.27, -3.788, -5.42], [-6.29, -8.804, -5.409], [-1.253, -1.326, -5.329], [-3.779, -1.18, -5.328], [-3.774, -6.277, -5.282], [-3.787, -3.785, -5.282], [-3.765, -8.833, -5.255], [-6.301, -5.04, -4.494], [-6.296, -7.545, -4.498], [-1.259, -2.549, -4.463], [-6.298, -10.04, -4.45], [-3.775, -2.497, -4.44], [-1.252, -0.028, -4.417], [-3.778, -7.552, -4.421], [-3.772, -5.034, -4.412], [-5.036, -10.071, -3.561], [-5.036, -7.553, -3.561], [-5.036, -5.036, -3.561], [-2.518, -10.071, -3.561], [-2.518, -7.553, -3.561], [-2.518, -5.036, -3.561], [-2.518, -2.518, -3.561], [-5.036, -2.518, -3.561], [-5.036, -8.812, -2.67], [-5.036, -6.294, -2.67], [-5.036, -3.777, -2.67], [-2.518, -8.812, -2.67], [-2.518, -6.294, -2.67], [-2.518, -3.777, -2.67], [-2.518, -1.259, -2.67], [-5.036, -1.259, -2.67], [-1.259, -1.259, -1.78], [-3.777, -8.812, -1.78], [-3.777, -6.294, -1.78], [-3.777, -1.259, -1.78], [-6.294, -8.812, -1.78], [-6.294, -6.294, -1.78], [-1.259, -3.777, -1.78], [-3.777, -3.777, -1.78], [-3.777, -10.071, -0.89], [-3.777, -7.553, -0.89], [-3.777, -5.036, -0.89], [-3.777, 0.0, -0.89], [-6.294, -7.553, -0.89], [-6.294, -5.036, -0.89], [-1.259, -2.518, -0.89], [-3.777, -2.518, -0.89], [-5.036, -2.518, 0.0], [-2.518, -10.071, 0.0], [-2.518, -7.553, 0.0], [-2.518, -2.518, 0.0], [-5.036, -10.071, 0.0], [-5.036, -7.553, 0.0], [-5.036, -5.036, 0.0], [-2.518, -5.036, 0.0], [-5.036, -1.259, 0.89], [-2.518, -8.812, 0.89], [-2.518, -6.294, 0.89], [-2.518, -1.259, 0.89], [-5.036, -8.812, 0.89], [-5.036, -6.294, 0.89], [-5.036, -3.777, 0.89], [-2.518, -3.777, 0.89], [-3.777, -3.777, 1.78], [-3.777, -1.259, 1.78], [-6.294, -8.812, 1.78], [-1.259, -3.777, 1.78], [-1.259, -1.259, 1.78], [-3.777, -8.812, 1.78], [-3.777, -6.294, 1.78], [-6.294, -6.294, 1.78], [-3.777, -2.518, 2.67], [-6.294, -10.071, 2.67], [-6.294, -7.553, 2.67], [-1.259, -2.518, 2.67], [-3.777, -10.071, 2.67], [-3.777, -7.553, 2.67], [-3.777, -5.036, 2.67], [-1.259, -5.036, 2.67], [-2.518, -5.036, 3.561], [-2.518, -2.518, 3.561], [-5.036, -10.071, 3.561], [-5.036, -5.036, 3.561], [-5.036, -2.518, 3.561], [-2.518, -10.071, 3.561], [-2.518, -7.553, 3.561], [-5.036, -7.553, 3.561], [-2.52, -3.782, 4.399], [-5.029, -3.776, 4.406], [-5.043, -8.823, 4.412], [-2.518, -8.82, 4.412], [-5.036, -6.294, 4.49], [-2.528, -6.29, 4.503], [-2.524, -1.255, 4.505], [-5.039, -1.248, 4.499], [-1.252, -3.77, 5.245], [-3.778, -3.78, 5.26], [-6.299, -8.816, 5.267], [-3.784, -8.827, 5.275], [-3.788, -6.29, 5.41], [-1.257, -1.249, 5.438], [-6.294, -6.288, 5.415], [-3.784, -1.236, 5.433], [-1.248, -2.596, 6.216], [-3.774, -2.591, 6.228], [-1.255, -4.951, 6.23], [-3.783, -7.633, 6.22], [-6.3, -7.627, 6.207], [-3.772, -4.95, 6.249], [-6.3, -9.976, 6.285], [-3.78, -9.99, 6.303], [-2.501, -2.953, 7.012], [-5.03, -2.954, 7.024], [-2.527, -7.967, 7.006], [-5.042, -4.578, 7.045], [-2.508, -4.574, 7.047], [-5.051, -7.986, 7.03], [-5.044, -9.622, 7.118], [-2.519, -9.604, 7.115], [-2.53, -7.465, 8.29], [-2.447, -2.535, 8.329], [-5.037, -2.523, 8.355], [-5.071, -7.505, 8.34], [-5.081, -4.945, 8.384], [-2.47, -4.928, 8.393], [-5.065, -9.959, 8.482], [-2.464, -9.917, 8.493], [-3.793, -6.226, 9.298], [-3.697, -1.35, 9.353], [-1.223, -3.712, 9.657], [-6.406, -8.432, 9.682], [-3.18, -7.291, 11.441], [-2.064, -2.197, 11.492], [-4.249, -9.729, 11.806], [-3.181, -4.67, 12.036], [-6.758, -9.213, 12.179], [-5.683, -4.083, 12.357], [-5.673, -6.688, 12.289], [-4.455, -1.746, 12.405], [-1.929, -2.471, 14.157], [-3.14, -7.534, 13.983], [-1.932, -5.17, 14.337], [-0.648, -0.178, 14.245], [-4.442, -4.425, 14.787], [-5.678, -9.574, 14.638], [-4.46, -1.843, 16.25], [-5.667, -6.938, 15.961], [-3.168, -6.168, 16.363], [-1.897, -1.121, 16.568], [-1.913, -3.79, 16.784], [-3.193, -8.871, 16.6]]}, "structure_relaxed_in_r2scan": {"lattice_angstrom": [[-5.035, 0.0, 0.0], [-2.518, -10.071, 0.0], [-1.914, 3.219, 30.808]], "species": ["Hf", "Hf", "Ni", "Hf", "Ni", "Hf", "Ni", "Ni", "Hf", "Hf", "Hf", "Hf", "O", "O", "O", "O", "O", "O", "O", "O", "C", "C", "C", "C", "C", "C", "C", "C", "C", "C", "C", "C", "C", "C", "C", "C", "C", "C", "C", "C", "C", "C", "C", "C", "C", "C", "C", "C", "C", "C", "C", "C", "C", "C", "C", "C", "C", "C", "C", "C", "C", "C", "C", "C", "C", "C", "C", "C", "C", "C", "C", "C", "C", "C", "C", "C", "C", "C", "C", "C", "C", "C", "C", "C", "C", "C", "C", "C", "C", "C", "C", "C", "C", "C", "C", "C", "C", "C", "C", "C", "C", "C", "C", "C", "C", "C", "C", "C", "C", "C", "C", "C", "C", "C", "C", "C", "C", "C", "C", "C", "C", "C", "C", "C", "C", "C", "C", "C", "C", "C", "C", "C", "C", "C", "C", "C", "C", "C", "C", "C", "C", "C", "C", "C", "C", "C", "C", "C", "C", "C", "C", "C", "C", "C", "C", "C", "O", "O", "O", "O", "O", "O", "O", "O", "Hf", "Hf", "Hf", "Hf", "Ni", "Ni", "Hf", "Hf", "Ni", "Ni", "Hf", "Hf", "Hf", "Hf", "Ni", "Ni", "Hf", "Hf", "Hf", "Hf", "Ni", "Ni", "Hf", "Hf"], "cartesian_positions_angstrom": [[-1.335, -2.787, -12.631], [-2.442, -7.702, -12.447], [-4.967, -0.25, -12.33], [-5.083, -9.671, -12.2], [-6.311, -5.242, -11.841], [-3.823, -4.833, -11.786], [-4.795, -7.254, -11.413], [-1.314, -1.272, -10.752], [-3.804, -1.171, -9.695], [-3.787, -8.851, -9.583], [-1.283, -3.49, -9.434], [-6.282, -6.488, -9.463], [-2.512, -5.017, -8.454], [-5.097, -5.026, -8.421], [-2.569, -7.591, -8.366], [-5.025, -10.055, -8.38], [-7.552, -10.068, -8.38], [-4.971, -2.47, -8.355], [-2.617, -2.454, -8.362], [-4.988, -7.59, -8.345], [-2.956, -5.033, -7.131], [-4.612, -5.035, -7.116], [-2.107, -0.016, -7.066], [-0.41, -0.016, -7.063], [-2.957, -7.559, -7.04], [-4.592, -7.558, -7.03], [-2.962, -2.5, -7.036], [-4.604, -2.504, -7.03], [-2.592, -6.287, -6.264], [-2.6, -3.784, -6.264], [-4.957, -6.287, -6.254], [-4.962, -3.785, -6.255], [-4.955, -8.82, -6.23], [-2.59, -8.817, -6.234], [-2.525, -1.253, -6.231], [-5.036, -1.255, -6.233], [-6.294, -6.292, -5.433], [-1.264, -3.79, -5.426], [-6.292, -8.809, -5.414], [-1.26, -1.325, -5.336], [-3.781, -1.185, -5.328], [-3.774, -6.282, -5.275], [-3.778, -3.778, -5.277], [-3.774, -8.825, -5.261], [-6.294, -5.043, -4.505], [-6.294, -7.552, -4.503], [-1.26, -2.544, -4.467], [-6.294, -10.044, -4.456], [-3.776, -2.497, -4.438], [-1.259, -0.023, -4.431], [-3.775, -7.553, -4.412], [-3.776, -5.032, -4.411], [-5.036, -10.071, -3.561], [-5.036, -7.553, -3.561], [-5.036, -5.036, -3.561], [-2.518, -10.071, -3.561], [-2.518, -7.553, -3.561], [-2.518, -5.036, -3.561], [-2.518, -2.518, -3.561], [-5.036, -2.518, -3.561], [-5.036, -8.812, -2.67], [-5.036, -6.294, -2.67], [-5.036, -3.777, -2.67], [-2.518, -8.812, -2.67], [-2.518, -6.294, -2.67], [-2.518, -3.777, -2.67], [-2.518, -1.259, -2.67], [-5.036, -1.259, -2.67], [-1.259, -1.259, -1.78], [-3.777, -8.812, -1.78], [-3.777, -6.294, -1.78], [-3.777, -1.259, -1.78], [-6.294, -8.812, -1.78], [-6.294, -6.294, -1.78], [-1.259, -3.777, -1.78], [-3.777, -3.777, -1.78], [-3.777, -10.071, -0.89], [-3.777, -7.553, -0.89], [-3.777, -5.036, -0.89], [-3.777, 0.0, -0.89], [-6.294, -7.553, -0.89], [-6.294, -5.036, -0.89], [-1.259, -2.518, -0.89], [-3.777, -2.518, -0.89], [-5.036, -2.518, 0.0], [-2.518, -10.071, 0.0], [-2.518, -7.553, 0.0], [-2.518, -2.518, 0.0], [-5.036, -10.071, 0.0], [-5.036, -7.553, 0.0], [-5.036, -5.036, 0.0], [-2.518, -5.036, 0.0], [-5.036, -1.259, 0.89], [-2.518, -8.812, 0.89], [-2.518, -6.294, 0.89], [-2.518, -1.259, 0.89], [-5.036, -8.812, 0.89], [-5.036, -6.294, 0.89], [-5.036, -3.777, 0.89], [-2.518, -3.777, 0.89], [-3.777, -3.777, 1.78], [-3.777, -1.259, 1.78], [-6.294, -8.812, 1.78], [-1.259, -3.777, 1.78], [-1.259, -1.259, 1.78], [-3.777, -8.812, 1.78], [-3.777, -6.294, 1.78], [-6.294, -6.294, 1.78], [-3.777, -2.518, 2.67], [-6.294, -10.071, 2.67], [-6.294, -7.553, 2.67], [-1.259, -2.518, 2.67], [-3.777, -10.071, 2.67], [-3.777, -7.553, 2.67], [-3.777, -5.036, 2.67], [-1.259, -5.036, 2.67], [-2.518, -5.036, 3.561], [-2.518, -2.518, 3.561], [-5.036, -10.071, 3.561], [-5.036, -5.036, 3.561], [-5.036, -2.518, 3.561], [-2.518, -10.071, 3.561], [-2.518, -7.553, 3.561], [-5.036, -7.553, 3.561], [-2.514, -3.777, 4.403], [-5.033, -3.778, 4.402], [-5.036, -8.818, 4.412], [-2.521, -8.818, 4.415], [-5.043, -6.291, 4.494], [-2.521, -6.293, 4.496], [-2.515, -1.252, 4.505], [-5.036, -1.252, 4.506], [-1.253, -3.774, 5.252], [-3.773, -3.772, 5.253], [-6.295, -8.819, 5.267], [-3.783, -8.824, 5.275], [-3.784, -6.292, 5.416], [-1.257, -1.251, 5.439], [-6.298, -6.29, 5.421], [-3.775, -1.248, 5.431], [-1.251, -2.592, 6.222], [-3.77, -2.589, 6.228], [-1.254, -4.95, 6.238], [-3.786, -7.63, 6.225], [-6.301, -7.628, 6.224], [-3.774, -4.951, 6.242], [-6.296, -9.983, 6.274], [-3.777, -9.995, 6.298], [-2.506, -2.95, 7.023], [-5.025, -2.949, 7.037], [-2.533, -7.972, 7.028], [-5.033, -4.575, 7.048], [-2.511, -4.579, 7.055], [-5.045, -7.974, 7.047], [-5.041, -9.613, 7.115], [-2.514, -9.61, 7.116], [-2.547, -7.47, 8.305], [-2.452, -2.519, 8.324], [-5.04, -2.53, 8.358], [-5.083, -7.508, 8.344], [-5.055, -4.942, 8.377], [-2.492, -4.927, 8.395], [-5.068, -9.963, 8.468], [-2.479, -9.932, 8.477], [-3.804, -6.237, 9.329], [-3.709, -1.361, 9.375], [-1.22, -3.738, 9.701], [-6.402, -8.448, 9.725], [-3.193, -7.319, 11.444], [-2.047, -2.19, 11.452], [-4.259, -9.743, 11.868], [-3.188, -4.625, 12.055], [-6.781, -9.201, 12.216], [-5.681, -4.078, 12.35], [-5.696, -6.673, 12.264], [-4.446, -1.722, 12.436], [-1.93, -2.405, 14.134], [-3.159, -7.49, 14.011], [-1.903, -5.117, 14.366], [-0.637, -0.109, 14.32], [-4.419, -4.345, 14.772], [-5.684, -9.485, 14.661], [-4.431, -1.77, 16.24], [-5.665, -6.825, 15.981], [-3.18, -6.069, 16.37], [-1.88, -1.019, 16.583], [-1.86, -3.702, 16.797], [-3.223, -8.751, 16.699]]}}], "run_times": ["structure search with the learned potential PET-MAD, 2 runs (188 atoms): 1,245 to 3,468 s each on 16 vCPUs (AMD EPYC).", "r²SCAN relaxation in our DFT code (188 atoms): 675 s on 16 vCPUs (Intel Xeon).", "r²SCAN single point in our DFT code (188 atoms): 1,136 s on 16 vCPUs (Intel Xeon)."]}